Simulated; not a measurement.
{"material": "amorphous Si₆₅La₁₈Ti₁₁Zr₆ oxide", "nominal_atomic_percent": {"La": 6.19, "O": 65.64, "Si": 22.34, "Ti": 3.78, "Zr": 2.06}, "how_its_cells_were_made": "The learned potential PET-MAD-S 1.6 cooled 6 melts of about 98 atoms (starting temperature 3800 to 4400 K) at 83 to 96 K/ps, with its pressure corrected to DFT's, to 45% of their starting temperature, and then to 300 K in a few ps. VASP, in r²SCAN+rVV10 without spin, then relaxed each glass's atoms and volume at 0 K. Springs kept the hot anions from pairing. So fast a quench leaves more disorder than a real glass has, and the composition may really crystallise or unmix.", "cell": "Number 1 of 6. One cell's values scatter about the glass's.", "atoms_in_the_cell": {"La": 6, "O": 65, "Si": 22, "Ti": 4, "Zr": 2}, "structure": {"method": "A learned potential's quench, last relaxed in r²SCAN+rVV10 by our DFT code.", "cubic_cell_side_angstrom": 11.107, "positions_angstrom": {"La": [[6.1, 5.48, 8.05], [9.76, 9.46, 8.89], [10.9, 3.32, 0.18], [10.6, 7.02, 5.15], [2.17, 0.5, 10.58], [6.12, 1.32, 9.18]], "O": [[4.68, 9.66, 5.87], [7.2, 6.99, 10.5], [9.24, 1.2, 0.8], [2.68, 8.08, 5.74], [5.91, 0.76, 6.62], [9.0, 1.87, 6.64], [4.29, 3.84, 9.46], [6.83, 7.38, 7.13], [5.03, 7.4, 4.49], [5.59, 7.52, 1.49], [5.11, 4.89, 6.2], [10.9, 7.75, 1.68], [7.04, 2.71, 5.18], [2.6, 5.8, 8.3], [4.15, 4.59, 3.72], [8.26, 0.61, 3.23], [1.06, 1.47, 1.32], [1.74, 2.72, 10.17], [0.24, 8.83, 4.0], [1.66, 9.57, 1.79], [7.34, 9.67, 5.9], [4.42, 2.47, 5.27], [4.73, 1.7, 11.01], [4.83, 6.07, 10.45], [10.95, 0.63, 7.81], [8.6, 4.93, 0.48], [4.08, 10.91, 9.39], [9.32, 8.32, 6.84], [8.11, 7.36, 4.74], [8.48, 0.49, 8.79], [11.04, 10.82, 10.52], [4.56, 2.36, 2.43], [6.93, 9.35, 3.08], [3.64, 0.03, 1.57], [7.08, 5.5, 2.56], [9.86, 7.02, 10.54], [6.18, 4.1, 0.35], [5.15, 8.63, 10.25], [10.83, 6.16, 7.43], [6.0, 9.89, 8.16], [8.56, 5.36, 9.0], [3.64, 4.4, 1.04], [3.54, 8.65, 8.15], [6.24, 0.38, 1.6], [0.27, 4.87, 4.79], [2.5, 1.85, 7.75], [0.44, 4.86, 9.37], [0.99, 8.35, 7.84], [8.76, 9.78, 10.92], [10.28, 2.35, 2.92], [5.84, 0.49, 4.13], [0.99, 2.17, 5.2], [2.61, 4.17, 5.92], [2.08, 3.3, 2.91], [1.24, 7.31, 10.5], [9.82, 2.83, 9.0], [1.97, 0.34, 3.64], [0.51, 3.59, 7.18], [0.27, 5.32, 0.98], [6.89, 3.1, 7.81], [8.77, 4.44, 6.55], [2.05, 10.46, 6.7], [10.29, 10.29, 1.99], [7.86, 2.99, 2.05], [3.61, 9.34, 3.53]], "Si": [[4.64, 9.48, 9.0], [4.0, 8.56, 4.88], [4.67, 4.49, 10.9], [8.9, 1.77, 2.32], [5.8, 1.66, 5.23], [4.11, 4.09, 5.28], [9.56, 1.49, 8.12], [7.37, 4.4, 1.45], [9.81, 10.76, 0.5], [3.59, 3.67, 2.5], [7.9, 3.06, 6.52], [8.54, 6.09, 10.43], [1.04, 3.78, 5.62], [0.21, 9.12, 2.44], [6.85, 10.93, 3.02], [4.84, 1.15, 1.39], [2.72, 10.38, 2.71], [2.31, 8.91, 7.11], [5.69, 7.34, 11.04], [7.87, 8.12, 6.18], [6.0, 10.23, 6.56], [0.11, 6.79, 0.43]], "Ti": [[1.34, 1.02, 6.73], [1.12, 6.58, 8.78], [10.05, 4.63, 7.96], [1.0, 1.83, 3.05]], "Zr": [[2.22, 3.76, 8.6], [6.56, 7.37, 3.26]]}}, "density": {"method": "The volume that VASP's r²SCAN+rVV10 gave after the learned potential's quench.", "known_error": "It was 4% from the measured density (root mean square) in 45 oxide glasses and dense films.", "g_per_cm3": 3.47}, "thermal_conductivity": {"method": "Calculated by the harmonic theory of Allen and Feldman, in r²SCAN+rVV10 without spin, by our plane-wave PAW DFT code. That relaxed the cell's atoms again at its volume, to 0.003 eV/Å, and found its force constants by perturbation theory, at 500 eV and Γ. They were interpolated to 4×4×4 wavevectors, with the long-ranged forces of the Born charges. A mode's diffusivity sums its couplings to the others by the heat flux, and we gave that sum's delta function a Gaussian's standard deviation of 1.3 meV, which is four spacings of the lower half of the modes. The modes have Bose–Einstein statistics, and the structure is frozen at every temperature. Anharmonicity, the long free paths of sound waves, any electrons' heat and a film's interfaces are left out.", "known_error": "It usually reads low, and it failed its check on films. For about 55 bulk oxide glasses at room temperature, it gave a median 0.8 of the measured value, and 0.65 to 1.1 for eight in ten. About a quarter of those were measured as diffusivities, which we multiplied by our own heat capacities. For 19 oxide and nitride films the median was 0.8 too, but that range was 0.5 to 1.6, and it predicted the changes between one laboratory's films no better than assuming none. In–Zn and In–Ga–Zn oxides read 0.45 to 0.75, and no oxide of Hf or Zr could be checked. Other temperatures are nearly unchecked, and the cold values can be much lower still, as Si₃N₄'s was at 100 K.", "at_300_k_w_per_m_k": 0.706, "along_x_y_and_z_at_300_k_w_per_m_k": [0.701, 0.744, 0.674], "by_temperature_w_per_m_k": {"100 K": 0.366, "150 K": 0.498, "200 K": 0.59, "250 K": 0.657, "300 K": 0.706, "400 K": 0.774, "500 K": 0.817, "600 K": 0.844}}, "dielectric_response": {"method": "Perturbation theory in r²SCAN+rVV10 by our DFT code, on a shifted 2×2×2 mesh, with the ions' part from the harmonic modes at Γ. One soft mode can dominate that part in a cell.", "known_error": "These weren't themselves checked against measurements. In 356 oxide cells both constants were a median 2% above those of a method in VASP, whose static constant erred by about 25% against measured oxides. That one was 1.6 to 1.8 times too high for five of nine films with much La or Zr, and only 0.4 to 0.6 of the four highest measured constants, those of Nb₂O₅, SrTa₂O₆, LaLuO₃ and a bismuth borate.", "electronic_dielectric_constant": 2.93, "static_dielectric_constant": 9.36, "mean_born_charges_e": {"La": 3.98, "O": -1.9, "Si": 3.36, "Ti": 4.02, "Zr": 4.64}}, "run_times": ["r²SCAN+rVV10 relaxation, perturbation theory with a field and Allen–Feldman sums in our DFT code (99 atoms): 450 s on 16 vCPUs (AMD EPYC)."]}